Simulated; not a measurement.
{"formula": "HfS3", "space_group": "Cmcm", "property": "barrier to an atom's migration", "of": {"atom": "S", "mechanism": "vacancy", "path": "the easiest"}, "method": {"name": "a search for hops in the learned potential PET-MAD, which gave no path to be calculated in r²SCAN+rVV10", "program": "UPET 0.3.1 and ASE 3.30", "known_error": "Neutral vacancies in crystals with a gap weren't tested against measurements, but plain r²SCAN missed 15 measured barriers of other vacancies by 0.12 eV on average."}, "notes": ["Within one search, any second potential only recalculates the energies, with no atom moved, and its figures aren't given here.", "The values leave out spin–orbit coupling.", "The remaining notes are on the crystal's structure and ground state.", "The gap in r²SCAN+rVV10 is typically 20 to 30% too narrow, by our tests."], "caution": "Some of these results are doubtful; see the notes after them.", "structure": {"cell": {"a": 5.1, "b": 18.193, "c": 3.596}, "sites": [["Hf", "4c", 0, 0.1742, 0.25], ["S", "4c", 0, 0.7239, 0.25], ["S", "8g", 0.2042, 0.9111, 0.25]], "relaxed_in": "r²SCAN+rVV10", "starting_structure": "a calculated one from the Alexandria database"}, "values": {"barrier_eV": null}, "ground_state": {"method": "r²SCAN+rVV10", "program": "dft", "energy_above_hull_meV_per_atom": 8, "magnetic_order": "none"}, "notes_on_the_results": {"notes": ["No barrier is given, since in the learned potential PET-MAD the atoms round the vacancy rearrange too far for it to be followed from site to site, which can be a sign that the crystal itself is unstable. That rests on structures that the potential relaxed and DFT didn't.", "The remaining notes are on the crystal's structure and ground state.", "The crystal lies 8 meV per atom above another structure of this formula, one from the Materials Project in space group P2_1/m."]}, "run_times": {"this_property": ["The learned potential PET-MAD, relaxations and nudged elastic bands for a vacancy's hops, unfinished (63 atoms): 1.7 min on 16 vCPUs (Intel Xeon)."]}}